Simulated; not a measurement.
{"formula": "RuOF2", "space_group": "Pca2_1", "property": "refractive index and optical absorption", "method": {"name": "r²SCAN+rVV10 by independent particles, moved to HSE06's gap, without excitons, local fields, phonons or spin–orbit coupling", "program": "dft", "known_error": "We have no test on magnets, and in our tests on 54 other crystals with direct gaps over 1.2 eV, it missed the refractive index measured below the gap by 3% on average."}, "notes": ["The onsets share the error of HSE06's gap. In our one test on a magnet of a 4d or 5d metal HSE06's gap was about 2 eV wider than the measured one, and in 44 magnetic insulators of 3d metals it missed by 0.7 eV on average.", "Coordinates of k are in the reciprocal axes of the conventional cell.", "The remaining notes are on the crystal's structure and ground state.", "Without a U, the gap in r²SCAN+rVV10 of a compound with moments on an open d shell can be several times too narrow.", "r²SCAN+rVV10 can choose the wrong magnetic order, or give one to a crystal that really has none."], "caution": "Some of these results are doubtful; see the notes after them.", "structure": {"cell": {"a": 4.938, "b": 7.388, "c": 4.926}, "sites": [["Ru", "4a", 0.0093, 0.1585, 0], ["O", "4a", 0.1549, 0.0672, 0.3519], ["F", "4a", 0.1409, 0.3797, 0.1014], ["F", "4a", 0.157, 0.7457, 0.1562]], "relaxed_in": "r²SCAN+rVV10", "starting_structure": "a calculated one from the Open Quantum Materials Database"}, "values": {"refractive_index_at_long_wavelengths": 2.63, "electronic_permittivity": 6.9, "refractive_index_at_589_nm": 3.19, "refractive_index_at_589_nm_by_polarisation": {"along a": 3.14, "along b": 3.07, "along c": 3.34}, "birefringence_at_long_wavelengths": 0.069, "birefringence_at_589_nm": 0.272, "abbe_number": null, "onset_of_direct_absorption_at_1_per_μm_eV": 2.32, "onset_above_band_gap_eV": 0.14, "onset_of_direct_absorption_at_10_per_μm_eV": 2.34, "direct_absorption_at_589_nm_per_μm": 0, "efficiency_of_an_ideal_solar_cell_0.5_μm_thick_by_direct_absorption_percent": 15.0}, "ground_state": {"method": "r²SCAN+rVV10", "program": "dft", "energy_above_hull_meV_per_atom": 51, "magnetic_order": "antiferromagnetic"}, "notes_on_the_results": {"notes": ["Every transition is moved up by 1.55 eV, which makes the least direct gap 2.32 eV, as in HSE06. The band gap in HSE06 is 2.19 eV, and without phonons nothing is absorbed between the two.", "The transition across r²SCAN+rVV10's least direct gap, at the zone-boundary point k = (0.5, 0, 0), is weak: its Kane energy 2|p|²/m is 0.08 eV, as a mean over polarisations (0.00 along a, 0.00 along b and 0.23 along c). No transition at that point up to 3.0 eV higher has a mean Kane energy of 1 eV. But absorption is strong just above that gap, so the transition across the least direct gap doesn't describe the edge.", "The polarisations' onsets lie close together: their spread, from where one reaches 1 per μm to where all do, is 0.04 eV.", "Up to 9 eV, the mean ε₂, smoothed by 0.1 eV, has peaks of 10 at 3.1 eV and 5.1 at 5.8 eV.", "The mean index rises by 0.8207 from 656 to 486 nm, for an Abbe number of 2.7, which doesn't count, since the crystal absorbs at or near those wavelengths.", "Sunlight (AM1.5G) offers 10.9 mA/cm² above the band gap of 2.19 eV, of which a film 500 nm thick on a mirror, with no reflection at its front, absorbs 8.6 by direct transitions. With only the radiative loss of a perfect absorber with that gap, a film's efficiency would be 15.0%. That is as uncertain as the absorption near the edge.", "The shift exceeds the gap that it corrects, so the strength of the absorption near the edge is uncertain. Where that absorption is strong, the index is uncertain too, even at long wavelengths. In a magnet one shift for all transitions is crude, and those within an ion's own shell, which colour many such crystals, are missing. Local fields would lower the index and the absorption most for light polarised perpendicular to its layers. In our tests on four layered semiconductors, that index less the one within the layers was 0.2 to 0.6 too high, so a large birefringence may be half the real one, and a small one many times too small or of the wrong sign.", "The remaining notes are on the crystal's structure and ground state.", "Another structure of this formula, one from OQMD in space group Immm, lies 20 meV per atom below the crystal.", "The ground state leaves out spin–orbit coupling, which is strong on Ru, and can change or remove the moments, and with them the order and any gap."]}, "run_times": {"this_property": ["HSE06 single point with band energies (16 atoms, 54 k-points, bands at 7 k-points, spin-polarised): 53 s on 16 vCPUs (AMD EPYC).", "r²SCAN+rVV10 single point with independent-particle optics (16 atoms, 216 k-points, 135 bands, k·p interpolation between the k-points, spin-polarised): 97 s on 16 vCPUs (AMD EPYC).", "r²SCAN+rVV10 single point with independent-particle optics (16 atoms, 216 k-points, 1 k-point for the optics, 41 empty bands, spin-polarised): 41 s on 16 vCPUs (AMD EPYC).", "Together these used 51 vCPU-minutes."]}}